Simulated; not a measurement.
{"formula": "Sr2MnO3Br", "space_group": "P4/nmm", "property": "plasma frequency and Fermi velocity", "method": {"name": "r²SCAN+U+rVV10 (U = 1.7 eV on Mn)", "program": "The DFT code and BoltzTraP2 26.3.1", "known_error": "In our tests on 28 metals, its plasma frequencies missed the measured ones by 13% in the median and were mostly too high, most of all in the magnets Fe and FeSn, at 1.7 and 2.6 times the measured."}, "notes": ["BoltzTraP2 interpolated the bands from 225 irreducible k-points. The sums over the Fermi surface are at 300 K, without spin–orbit coupling. The plasma frequency is Drude's, unscreened. All electrons are taken to have one mean free path λ, which isn't calculated. Correlations that make electrons heavier are left out.", "These figures depend on the U, and this method can leave a real Mott insulator metallic.", "These are the figures of the magnetic order that is given, and can change much with that order.", "The remaining notes are on the crystal's structure and ground state.", "r²SCAN+U+rVV10 can choose the wrong magnetic order, or give one to a crystal that really has none."], "caution": "Some of these results are doubtful; see the notes after them.", "values": {"plasma_frequency_eV": 1.05, "rms_fermi_velocity_1e5_m_per_s": 2.23, "resistivity_times_mean_free_path_1e-16_ohm_m2": 123, "lowest_plasma_frequency_eV": 0.21, "highest_plasma_frequency_eV": 1.28, "resistivity_times_mean_free_path_along_best_axis_1e-16_ohm_m2": 85.0, "resistivity_times_mean_free_path_along_worst_axis_1e-16_ohm_m2": null, "spin_polarisation_of_current_percent": 100}, "structure": {"origin_choice": 2, "cell": {"a": 3.874, "c": 15.504}, "sites": [["Sr", "2c", 0.25, 0.25, 0.0864], ["Sr", "2c", 0.25, 0.25, 0.3214], ["Mn", "2c", 0.25, 0.25, 0.8017], ["O", "2c", 0.25, 0.25, 0.9299], ["O", "4f", 0.75, 0.25, 0.2162], ["Br", "2c", 0.25, 0.25, 0.5856]], "relaxed_in": "r²SCAN+U+rVV10 (U = 1.7 eV on Mn)", "starting_structure": "a calculated one, made by putting other elements into a structure from the Materials Project or the Crystallography Open Database and relaxing it with the learned potential PET-OMat"}, "ground_state": {"method": "r²SCAN+U+rVV10", "program": "dft", "energy_above_hull_meV_per_atom": 10, "magnetic_order": "ferromagnetic", "kind_of_order_is_decided_in_this_method": false}, "notes_on_the_results": {"notes": ["The plasma frequency is 1.28 eV in the ab plane and 0.21 along c, with a root mean square of 1.05.", "The resistivity times λ is 85.0 × 10⁻¹⁶ Ω m² in the ab plane and 1200 along c, with a harmonic mean of 123. A product of over 999 isn't given as a value, since it is only rough, and the k-mesh's noise can make it far too low.", "The mean plasma frequency is 1.05 eV for the majority spin and 0.00 eV for the minority spin, which add in squares. In these sums the two spins have 0.14 and 0.00 states per eV and atom. With one relaxation time, the current's spin polarisation is 100%, in favour of the majority spin.", "In this method it has few carriers, whose number rests on a slight overlap of the bands, so these figures are only rough.", "The remaining notes are on the crystal's structure and ground state.", "The magnetic order is undecided, since the lowest states are too close to rank with confidence.", "The Mn ions lie on a symmetry axis and, by a rough count from the net moment, may have their d level partly filled, and no run started from a Jahn–Teller distortion that alternates from ion to ion. So r²SCAN+U+rVV10 could have missed a gap that needs such a distortion, or an order of the orbitals or charges.", "The crystal comes out as a metal with its U, which suits insulators: a U favours moments, and an order of charges or orbitals that would open a gap can be missed."]}, "run_times": {"this_property": ["r²SCAN+U+rVV10 single point with band energies, 5 runs (14 atoms, 392 k-points, spin-polarised): from 22 s (bands at 44 k-points) to 3.3 min (bands at 320 k-points) on 16 vCPUs, summing to 6.9 min.", "BoltzTraP2, band interpolation and Boltzmann transport, 3 runs (14 atoms, 4 bands): from 2 s (44 irreducible k-points) to 3 s (225 irreducible k-points) on 4 vCPUs (AMD EPYC), summing to 8 s.", "Together these used 1.8 vCPU-hours."]}}